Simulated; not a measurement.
{"formula": "SiS2", "space_group": "I-42d", "property": "point defect", "of": {"defect": "S vacancy"}, "method": {"name": "DD-RSH-CAM supercell at one k-point, with the atoms held where r²SCAN left them after a search in PBEsol, and corrected for its size", "program": "VASP 6.6.1, with our DFT code for the band gap and the permittivities, and pydefect 0.10.1 for the correction", "known_error": "Seven anion vacancies' levels were 0.2 eV from measured ones on average."}, "notes": ["Charges from +2 to −2 were calculated, in a supercell of 48 atoms whose images lie 11.1 Å apart. There, at one mean-value k-point, away from Γ, VASP relaxed 14 defect structures with PBEsol, and then, with r²SCAN, the best at each charge that the defect held. A relaxation stops, often at its first step in the second functional, once it is predicted to gain under 4 meV more in the first or 8 meV in the second, and that gain is counted. One that runs out of steps may have up to 50 meV left. The size correction (after Kumagai and Oba) uses a static permittivity of 6.7 to 7.7 by axis.", "Only the nearest neighbours are listed, so longer bonds may be left out.", "The remaining notes are on the crystal's structure and ground state.", "The measured crystal that matches it was made under high pressure, and may be only metastable at normal pressure.", "A real form can lie above another if it is made at high pressure or temperature. DFT can also misrank two forms, as r²SCAN puts rutile above anatase, and hcp Co above bcc.", "The gap in r²SCAN is typically 20 to 30% too narrow, by our tests."], "caution": "The crystal's structure or ground state is in some doubt; see the notes after the results.", "structure": {"cell": {"a": 5.553, "c": 8.7}, "sites": [["Si", "4a", 0, 0, 0], ["S", "8d", 0.2177, 0.25, 0.125]], "relaxed_in": "r²SCAN", "starting_structure": "a measured one from the Crystallography Open Database"}, "values": {"host_band_gap_eV": 4.9, "stable_charges": [2, 0, -1, -2], "transition_levels": [{"charges": "+2/0", "above_valence_band_eV": 1.6, "below_conduction_band_eV": 3.3}, {"charges": "0/-1", "above_valence_band_eV": 3.87, "below_conduction_band_eV": 1.04}, {"charges": "-1/-2", "above_valence_band_eV": 4.11, "below_conduction_band_eV": 0.8}]}, "ground_state": {"method": "r²SCAN", "program": "our DFT code", "energy_above_hull_meV_per_atom": 22, "magnetic_order": "none"}, "notes_on_the_results": {"notes": ["VASP then ran DD-RSH-CAM on five of the defect's structures and on the perfect cell, with the atoms held. Those are the states that were stable in r²SCAN or might become so, and the hybrid hasn't tested any other charge. The valence-band top is the perfect cell's highest level, moved by r²SCAN's step from its k-point to the true top, and the gap of 4.9 eV is DD-RSH-CAM's by our DFT code. DD-RSH-CAM's share of exact exchange falls from 100% at short range to 21% at long range, which is the inverse of the crystal's electronic permittivity, and is half way between at 0.4 Å.", "As the Fermi level rises through the gap, the defect's charge goes from +2 to 0, then −1, then −2. (+2/0) lies 1.60 eV above the valence-band top and 3.30 eV below the conduction-band bottom. It takes more than one electron at once (negative U), and there the charge +1 lies 0.77 eV higher. (0/−1) lies 3.87 eV above the valence-band top and 1.04 eV below the conduction-band bottom. (−1/−2) lies 4.11 eV above the valence-band top and 0.80 eV below the conduction-band bottom.", "Counting from the valence-band top, the study from r²SCAN's energies, in HSE06's gap of 4.2 eV, has (+2/0) at 1.16 eV; (0/−1) at 3.37 eV; (−1/−2) at 3.75 eV. That puts (+2/0) 3.04 eV, (0/−1) 0.83 eV and (−1/−2) 0.46 eV below HSE06's conduction-band bottom.", "At a charge of +2, one Si atom nearby moves 1.3 Å away from the site, and then has 4 S at 2.10 to 2.42 Å, while one other Si atom moves 1.3 Å away from the site. At a charge of 0, its 2 nearest Si (at first 2.14 Å away) move about 0.3 Å inwards. At a charge of −1, with one unpaired electron and 68% of the atoms' spin on two Si and one S, its 2 nearest Si (at first 2.14 Å away) move about 0.25 Å inwards. At a charge of −2, its 2 nearest Si (at first 2.14 Å away) move about 0.25 Å inwards.", "The remaining notes are on the crystal's structure and ground state.", "The crystal lies 22 meV per atom above another structure of this formula, one built by analogy with a form of GeS₂, in space group P2_1/c, whose strongest bonds, judged by their lengths, form layers."]}, "run_times": {"this_property": ["Our DFT code, r²SCAN DFPT permittivity and Born charges with their ground state (6 atoms, 75 k-points, further k-points of its own for the field's response): 9 s on 4 vCPUs (AMD EPYC).", "Our DFT code, RPA@r²SCAN dielectric matrix at one q-point with its ground state (6 atoms, 4 k-points, 1,204 empty bands, 150 eV screening cutoff): 11 s on 16 vCPUs (AMD EPYC).", "Our DFT code, DD-RSH-CAM single point (6 atoms, 75 k-points): 11 s on 16 vCPUs (AMD EPYC).", "Our DFT code, DD-RSH-CAM's screened stand-in single point with band energies (6 atoms, 75 k-points, bands at 2 k-points): 20 s on 16 vCPUs (AMD EPYC).", "Our DFT code, r²SCAN single point (6 atoms, 75 k-points): 5 s on 4 vCPUs (AMD EPYC).", "Our DFT code, HSE06 single point with band energies (6 atoms, 75 k-points, bands at 2 k-points): 17 s on 16 vCPUs (AMD EPYC).", "Our DFT code, r²SCAN single point with band energies (6 atoms, 128 k-points, bands at 4 k-points): 5 s on 4 vCPUs (AMD EPYC).", "Our DFT code, r²SCAN DFPT Γ-point phonons, permittivity and Born charges with their ground state (6 atoms, 75 k-points, further k-points of its own for the field's response): 19 s on 4 vCPUs (AMD EPYC).", "pydefect, finite-size charge corrections, 18 runs: 2 to 3 s each on 4 vCPUs, summing to 48 s.", "Its runs, timed or not, include those on the perfect crystal, and the semilocal search for the defect's structures."]}}